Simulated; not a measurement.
{"formula": "Sc5NiAu4", "space_group": "P4/mmm", "property": "Mössbauer parameters", "of": {"nucleus": "197Au"}, "method": {"name": "r²SCAN", "program": "dft", "known_error": "Those of linear gold(I) were 11 to 38% too small, and those of square-planar gold(III) up to 1.9 mm/s off, most of all where the measured one is near zero."}, "notes": ["Spin–orbit coupling is left out, which can move the gradients at and beside Au. In our tests it moved some heavy elements' by next to nothing, and Bi's in Bi₂Se₃ by over half.", "The line was fitted to shifts from −1.47 to +2.45 mm/s, so one outside that range may be further off."], "values": {"sites": {"Au1": {"isomer_shift_mm_per_s": null, "quadrupole_splitting_mm_per_s": -0.13, "Vzz_1e21_V_per_m2": -1.2, "asymmetry": 0, "Vzz_axis": "along c"}, "Au2": {"isomer_shift_mm_per_s": null, "quadrupole_splitting_mm_per_s": -0.42, "Vzz_1e21_V_per_m2": -3.95, "asymmetry": 0, "Vzz_axis": "along c (towards a neighbouring Ni)"}}}, "structure": {"cell": {"a": 3.327, "c": 16.838}, "sites": [["Sc", "1a", 0, 0, 0], ["Sc", "2g", 0, 0, 0.2055], ["Sc", "2g", 0, 0, 0.4108], ["Ni", "1d", 0.5, 0.5, 0.5], ["Au", "2h", 0.5, 0.5, 0.102], ["Au", "2h", 0.5, 0.5, 0.3087]], "relaxed_in": "r²SCAN", "starting_structure": "a calculated one from the Alexandria database"}, "ground_state": {"method": "r²SCAN", "program": "dft", "energy_above_hull_meV_per_atom": 15, "magnetic_order": "none"}, "notes_on_the_results": {"notes": ["The parameters are for atoms at rest. Velocities are for the γ ray of 77.3 keV. The splitting has the sign of eQVzz, for the ground level's tabulated quadrupole moment Q of +547 mb (Stone, IAEA, INDC(NDS)-0833, 2021). A site's number counts its element's sites in the structure's order.", "At Au1 the isomer shift comes out as +5.76 mm/s.", "At Au2 the isomer shift comes out as +5.84 mm/s.", "By Löwdin's projections in the DFT code, Au1's d orbitals hold 9.60 electrons, and dxy + dx²−y² − (dxz + dyz)/2 − dz² is +0.01, with z along the axis of Vzz; Au2's d orbitals hold 9.60 electrons, and dxy + dx²−y² − (dxz + dyz)/2 − dz² is +0.01, with z along the axis of Vzz. These counts move charge from anions to cations, so they compare only between sites with like neighbours, and to about 0.03 electron. A positive imbalance makes Vzz more positive, but uneven p orbitals, which aren't counted, often outweigh it.", "The isomer shift is against a source in Pt, from the density at the nucleus by a straight line that is fitted to the measured shifts of 12 sites. It misses those by nearly a fifth of their range, so the shift isn't given as a value."]}, "run_times": {"this_property": ["r²SCAN single point with electric field gradients (10 atoms, 2,166 k-points): 80 s on 4 vCPUs (Intel Xeon).", "r²SCAN single point with electric field gradients on a coarser k-mesh as a check (10 atoms, 1,024 k-points): 37 s on 4 vCPUs (Intel Xeon).", "r²SCAN single point (10 atoms, 484 k-points): 40 s on 4 vCPUs (AMD EPYC).", "Together these used 10 vCPU-minutes."]}}